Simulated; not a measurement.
{"formula": "YAg2ScSe4", "space_group": "P2/m", "property": "lattice thermal conductivity", "of": {"temperature_K": 300}, "method": {"name": "harmonic phonons by finite displacements in r²SCAN", "program": "Our DFT code for the forces and phonopy 4.13 for the interpolation, with our own scripts for the force constants and sums", "known_error": "In our tests of r²SCAN, 11 of 136 crystals with a measured structure had an imaginary mode, and in 7 crystals whose lowest mode was at 20i to 73i cm⁻¹, VASP's lay within 9 cm⁻¹ of it."}, "notes": ["Wavevectors q are in the reciprocal axes of the conventional cell.", "The remaining notes are on the crystal's structure and ground state.", "r²SCAN puts Cu's and Ag's filled d levels too high, so such a compound's gap is typically 0.6 to 1.1 eV too narrow, and can close."], "structure": {"cell": {"a": 6.958, "b": 4.046, "c": 7.006, "beta": 110.24}, "sites": [["Ag", "1a", 0, 0, 0], ["Ag", "1f", 0, 0.5, 0.5], ["Y", "1e", 0.5, 0.5, 0], ["Sc", "1g", 0.5, 0, 0.5], ["Se", "2m", 0.2606, 0, 0.7401], ["Se", "2n", 0.2645, 0.5, 0.2625]], "relaxed_in": "r²SCAN", "starting_structure": "a calculated one from the Alexandria database"}, "values": {"conductivity_W_per_m_K": null}, "ground_state": {"method": "r²SCAN", "program": "our DFT code", "energy_above_hull_meV_per_atom": 49, "magnetic_order": "none"}, "notes_on_the_results": {"notes": ["No conductivity was calculated, since the Boltzmann equation needs every phonon to be real.", "There are imaginary modes at 1 of the 8 wavevectors that were calculated. The lowest calculated mode is 13i cm⁻¹ at q = (1/2, 1/2, 1/2). It has 58% of its kinetic energy on Ag, 21% on Y and 21% on Se. Ag moves furthest. So the crystal would probably distort at 0 K, unless zero-point motion prevents it. Heat can make such a structure stable, which harmonic phonons can't show."]}, "run_times": {"this_property": ["Our DFT code, r²SCAN single point, 25 runs (8 atoms, 128 k-points): 19 to 84 s each on 4 vCPUs, summing to 17 min.", "Our DFT code, r²SCAN single point, 53 runs (16 atoms): from 11 s to 29 s (both of those: 64 k-points) on 16 vCPUs, summing to 17 min.", "Our DFT code, r²SCAN DFPT permittivity and Born charges with their ground state (8 atoms, 80 k-points, 288-point k-mesh for the density and further k-points of its own for the field's response): 80 s on 16 vCPUs (AMD EPYC).", "phonopy, phonon spectrum and thermal properties from given force constants (8 atoms): 2 s on 4 vCPUs (AMD EPYC).", "phonopy, phonon density of states from given force constants (8 atoms): 2 s on 4 vCPUs (AMD EPYC).", "Together these used 5.9 vCPU-hours."]}}